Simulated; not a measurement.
{"formula": "CoP2", "space_group": "P2_1/c", "property": "Seebeck coefficient against doping and temperature", "of": {"carriers": "holes"}, "method": {"name": "Boltzmann equation at a constant relaxation time, on HSE06's bands with spin–orbit coupling, as our own script fitted them to its levels and r²SCAN's", "program": "The DFT code and BoltzTraP2 26.3.1", "known_error": "In our tests on 16 doped crystals with gaps under 1 eV in r²SCAN, it missed 66 measured coefficients by 20 μV/K in the median, and nine in ten by under 70."}, "notes": ["BoltzTraP2 interpolated the bands from 602 k-points that symmetry leaves distinct, and misses further points near the edges by about 2 meV.", "Each mass is that of one parabolic band with as many holes and the same conductivity or Seebeck coefficient. Those are of the holes alone, and count the undoped crystal's own among them.", "The values without an axis are for grains of all orientations side by side. In so low a symmetry the axes are the conductivity's principal ones, which are found anew at each doping and temperature.", "While one sign of carrier conducts, the coefficient depends on how the relaxation time changes with energy, and not on its length. The second set of values has scattering in proportion to the density of states, which in doped crystals missed measurements by more, nearly always falling short, and sometimes had the wrong sign.", "Doping only moves the Fermi level in the static crystal's bands, which is crude at 10²¹ per cm³. Phonon drag and polarons are left out, and whether the crystal can be so doped or so heated isn't calculated."], "caution": "Some of these results are doubtful; see the notes after them.", "values": {"net_doping_per_cm3": [1e+18, 1e+19, 1e+20, 1e+21], "seebeck_coefficient_microvolt_per_K": {"300 K": [473, 284, 150, 56], "600 K": [615, 428, 246, 102], "900 K": [227, 454, 306, 137]}, "seebeck_coefficient_with_scattering_by_density_of_states_microvolt_per_K": {"300 K": [385, 194, 52, 21], "600 K": [499, 305, 134, 41], "900 K": [382, 370, 198, 65]}, "seebeck_coefficient_by_axis_microvolt_per_K": {"best conducting": {"300 K": [450, 259, 119, 47], "600 K": [579, 391, 215, 91], "900 K": [119, 420, 280, 131]}, "second": {"300 K": [512, 358, 199, 62], "600 K": [664, 478, 283, 112], "900 K": [293, 479, 333, 141]}, "third": {"300 K": [546, 325, 181, 61], "600 K": [650, 458, 268, 106], "900 K": [394, 490, 320, 140]}}, "conductivity_over_relaxation_time_1e18_per_ohm_m_s": {"300 K": [0.065, 0.65, 6.4, 57], "600 K": [0.062, 0.62, 6.0, 53], "900 K": [0.23, 0.61, 5.5, 48]}, "conductivity_over_relaxation_time_by_axis_1e18_per_ohm_m_s": {"best conducting": {"300 K": [0.14, 1.4, 11, 68], "600 K": [0.1, 0.99, 9.0, 63], "900 K": [0.34, 0.84, 7.3, 56]}, "second": {"300 K": [0.029, 0.3, 4.5, 59], "600 K": [0.047, 0.47, 5.2, 57], "900 K": [0.22, 0.57, 5.3, 52]}, "third": {"300 K": [0.028, 0.3, 3.8, 43], "600 K": [0.038, 0.38, 4.0, 40], "900 K": [0.14, 0.41, 3.9, 36]}}, "undoped_seebeck_coefficient_microvolt_per_K": {"600 K": 191, "900 K": 125}, "undoped_seebeck_coefficient_with_scattering_by_density_of_states_microvolt_per_K": {"600 K": 578, "900 K": 353}, "undoped_seebeck_coefficient_by_axis_microvolt_per_K": {"best conducting": {"600 K": 130, "900 K": -3}, "second": {"600 K": 167, "900 K": 218}, "third": {"600 K": 423, "900 K": 324}}, "undoped_conductivity_over_relaxation_time_1e18_per_ohm_m_s": {"600 K": 0.0087, "900 K": 0.22}, "undoped_conductivity_over_relaxation_time_by_axis_1e18_per_ohm_m_s": {"best conducting": {"600 K": 0.014, "900 K": 0.33}, "second": {"600 K": 0.0074, "900 K": 0.2}, "third": {"600 K": 0.0045, "900 K": 0.12}}, "undoped_carriers_of_each_sign_per_cm3": {"600 K": 9.1e+16, "900 K": 2.4e+18}, "fermi_level_below_the_valence_band_top_eV": {"300 K": [-0.07, -0.01, 0.09, 0.26], "600 K": [-0.21, -0.09, 0.04, 0.24], "900 K": [-0.31, -0.21, -0.03, 0.21]}, "conductivity_mass_in_electron_masses": {"300 K": [0.43, 0.43, 0.44, 0.5], "600 K": [0.46, 0.46, 0.47, 0.53], "900 K": [0.5, 0.51, 0.51, 0.59]}, "seebeck_mass_in_electron_masses": {"300 K": [0.86, 0.9, 1.3, 1.9], "600 K": [1.4, 1.4, 1.5, 1.8], "900 K": [1.6, 1.6, 1.7, 1.8]}, "highest_power_factor_over_relaxation_time_1e10_W_per_m_K2_s": {"300 K": 19, "600 K": 57, "900 K": 91}, "doping_at_that_power_factor_per_cm3": {"300 K": 4e+20, "600 K": 7e+20, "900 K": 8e+20}, "seebeck_coefficient_at_that_power_factor_microvolt_per_K": {"300 K": 86, "600 K": 125, "900 K": 152}, "with_a_coefficient_of_at_least_100_microvolt_per_K": {"highest_power_factor_over_relaxation_time_1e10_W_per_m_K2_s": {"300 K": 19}, "doping_at_that_power_factor_per_cm3": {"300 K": 3e+20}, "seebeck_coefficient_at_that_power_factor_microvolt_per_K": {"300 K": 101}}, "gap_of_these_bands_eV": 0.77}, "structure": {"cell": {"a": 5.519, "b": 5.523, "c": 5.586, "beta": 114.34}, "sites": [["Co", "4e", 0.2279, 0.0019, 0.2123], ["P", "4e", 0.1607, 0.1279, 0.8187], ["P", "4e", 0.3424, 0.6262, 0.1327]], "relaxed_in": "r²SCAN", "starting_structure": "a measured one from the Crystallography Open Database"}, "ground_state": {"method": "r²SCAN", "program": "dft", "energy_above_hull_meV_per_atom": 0, "magnetic_order": "none"}, "notes_on_the_results": {"notes": ["The bands are r²SCAN's, corrected by a fit to HSE06's own levels at 54 k-points. Near the edges the fit misses a point that is left out of it by about 7 meV, on average.", "The bands have a gap of 0.77 eV, against a gap of 0.56 eV in r²SCAN with spin–orbit coupling. HSE06 was made self-consistent on a thin k-mesh, which can widen a narrow gap by about 0.05 eV.", "Within 0.3 eV of their top, the valence bands have maxima at the zone-boundary point k = (0.5, 0, 0) (one valley), at the zone-boundary point k = (0.5, 0.5, −0.5) (one valley, shared by 2 bands, 0.09 eV lower), at a point near k = (0.17, 0, 0.35) (2 valleys, 0.10 eV lower) and at a point near k = (0.17, 0.39, −0.53) (4 valleys, 0.24 eV lower). Here k is in the reciprocal axes of the conventional cell. Valleys with a barrier of under 15 meV between them count as one.", "The undoped crystal's own electrons and holes change the coefficient by 10 μV/K or more up to 10¹⁹ per cm³ at 900 K, and the second set's often at heavier doping and lower temperature too. Those values hang on the gap, and on giving electrons and holes the same relaxation time.", "The undoped values hang on the gap, and the coefficient above all on the assumption that electrons and holes have the same relaxation time. At 600 K they hold only for a perfect crystal, since a real one's defects can outnumber so few carriers. At 300 K the gap is too wide for the sums to give them.", "The highest power factor is sought among the dopings of 10¹⁷ to 10²¹ per cm³ that give the coefficient the carriers' own sign, and leave the Fermi level within 0.5 eV of the gap. At 300 K its coefficient is under 100 μV/K in size, so the carriers' own conduction of heat would leave a poor thermoelectric.", "The remaining notes are on the crystal's structure and ground state.", "Learned potentials relaxed some other structures of this formula and put them higher, and DFT didn't calculate them, so one may still be lower.", "At its size, the gap in r²SCAN is typically 20 to 40% too narrow, by our tests, and can be under half the real one."]}, "run_times": {"this_property": ["r²SCAN+SOC single point with band energies, 9 runs (12 atoms, 128 k-points): from 13 s (bands at 10 k-points) to 29 s (bands at 131 k-points) on 16 vCPUs (AMD EPYC), summing to 3.4 min.", "Gaussian-process model of a hybrid's correction to the bands, 4 runs: 2 to 3 s each on 4 vCPUs (AMD EPYC), summing to 9 s.", "HSE06+SOC single point with band energies, 3 runs (12 atoms, 3×3×3 k-mesh, light settings): from 82 s (bands at 13 k-points) to 1.8 min (bands at 18 k-points) on 16 vCPUs (AMD EPYC), summing to 4.5 min.", "BoltzTraP2, band interpolation and Boltzmann transport (12 atoms, 8 bands, 602 irreducible k-points): 8 s on 4 vCPUs (AMD EPYC).", "BoltzTraP2, band interpolation and search for valleys (12 atoms, 8 bands, 602 irreducible k-points): 5 s on 4 vCPUs (AMD EPYC).", "Together these used 2.1 vCPU-hours."]}}